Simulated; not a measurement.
{"formula": "Sr2CdWO6", "space_group": "P2_1/c", "property": "lattice thermal conductivity", "of": {"temperature_K": 600}, "method": {"name": "the phonons' Boltzmann equation with three-phonon, four-phonon and isotope scattering, and wave-like tunnelling between branches, on forces from r²SCAN", "program": "The DFT code, phono3py 4.13 and FourPhonon 1.3, with our own scripts for the force constants", "known_error": "In our tests near 300 K, some in PBEsol, crystals that were too anharmonic for this method or had imaginary modes came out at 0.3 to 4 times the measured value."}, "notes": ["The crystal is taken as perfectly ordered, and any mixing of its elements on one kind of site, as in a solid solution, would usually lower the conductivity, and greatly if their masses differ widely.", "Wavevectors q are in the reciprocal axes of the conventional cell.", "The values leave out spin–orbit coupling.", "The remaining notes are on the crystal's structure and ground state.", "In a wide-gap oxide of Ti, V, Nb, Ta, Mo or W, the gap in r²SCAN is typically 0 to 15% below the measured edge of absorption, by our tests.", "With spin–orbit coupling a gap in r²SCAN is usually too narrow, so it needn't be nearer the real one than the gap without."], "caution": "Some of these results are doubtful; see the notes after them.", "values": {"conductivity_W_per_m_K": null}, "structure": {"cell": {"a": 5.734, "b": 5.853, "c": 9.958, "beta": 125.19}, "sites": [["Sr", "4e", 0.2394, 0.0436, 0.7486], ["Cd", "2a", 0, 0, 0], ["W", "2d", 0.5, 0, 0.5], ["O", "4e", 0.1907, 0.187, 0.4609], ["O", "4e", 0.2702, 0.7314, 0.4531], ["O", "4e", 0.3536, 0.0266, 0.2718]], "relaxed_in": "r²SCAN", "starting_structure": "a calculated one from the Materials Project"}, "ground_state": {"method": "r²SCAN", "program": "dft", "energy_above_hull_meV_per_atom": 0, "magnetic_order": "none"}, "notes_on_the_results": {"notes": ["The conductivity isn't settled, since at 600 K the calculated widths of its phonons are on average 8.7% of their frequencies, and we trust this perturbation theory only up to 8%. The fitted force constants give no imaginary phonon.", "The solution itself came to 1.65 W/(m K), as a mean over directions. That and the figures below may be far off, and count as no values. In our tests, crystals that were too anharmonic mostly came out at 0.4 to 0.9 times their measured conductivities, but CuI at 4 times. The force constants were fitted to the forces in 70 randomly displaced supercells, with Born charges found by perturbation theory with r²SCAN.", "By direction, the solution came to 1.64 W/(m K) along a, 1.55 along b and 1.69 along c, and its principal values are 1.55, 1.63 and 1.77. The lowest lies along b.", "The heat capacity is 2.86 MJ/(m³ K). In displacements as large as classical thermal motion's, the cubic forces are 23% of the harmonic ones. The strongest bonds set that figure, which says little of a loosely held atom. Over all the modes, most of which carry little heat, the phonons' widths are on average 8.7% of their frequencies. Four-phonon collisions make 18% of the scattering of those that carry the heat.", "Half of the heat is carried by phonons below 57 cm⁻¹, and nine tenths below 275, in a spectrum that reaches 813 and whose widest gap runs from 728 to 801. Half is carried by free paths of over 8.7 nm, in modes that hold 0.58% of the heat capacity. Half is carried by phonons that are faster than 2.5 km/s, and half by those that live longer than 2.9 ps. These medians follow whichever modes still carry the heat, so more scattering can raise them.", "By frequency, in steps of 50 cm⁻¹ from zero, the shares of the heat are 45, 30, 11, 3, 0, 1, 1, 2 and 1%, with 5% above 450. By branch, counted from the lowest at each wavevector, the first 6 carry 19, 21, 27, 3, 2 and 1%, and the other 54 together 26%.", "These are the 8 modes with the largest shares of the heat on this mesh of 315 wavevectors, each with its number of equivalent wavevectors, its frequency, speed and lifetime, and their joint share: branch 3 at q = (1/9, 0, −1/45), ×2, 41 cm⁻¹, 5.5 km/s, 10 ps, 4.9%; branch 3 at q = (0, 0, 1/5), ×2, 45 cm⁻¹, 5.4 km/s, 7.4 ps, 3.6%; branch 3 at q = (0, 1/7, 1/5), ×4, 62 cm⁻¹, 5.2 km/s, 4.2 ps, 3.4%; branch 3 at q = (1/9, 0, −2/9), ×2, 43 cm⁻¹, 5.2 km/s, 7.3 ps, 3.3%; branch 3 at q = (1/9, 1/7, −1/45), ×4, 57 cm⁻¹, 5.0 km/s, 4.3 ps, 3.2%; branch 3 at q = (0, 1/7, 0), ×2, 42 cm⁻¹, 4.9 km/s, 5.8 ps, 2.7%; branch 2 at q = (0, 1/7, 0), ×2, 25 cm⁻¹, 3.0 km/s, 13 ps, 2.3%; branch 3 at q = (1/9, 1/7, −2/9), ×4, 61 cm⁻¹, 5.0 km/s, 2.9 ps, 2.2%. The modes nearest Γ also stand for the longer waves that the mesh misses, so their shares, and those of the lowest frequencies, depend on the mesh. The four-phonon rates are sampled at random, so the lifetime and share of a mode that is scattered mostly that way can be far off.", "It would be 15% higher without four-phonon scattering, the same with one isotope of each element, and the same by relaxation times, which treat every collision as resisting the flow. Tunnelling between modes gives 39% of it, or 0.64 W/(m K), which is left out of the shares of the heat above. Our own correction for the longest sound waves, which phono3py's mesh samples poorly, gives 10% of the conductivity. In grains of 100 nm, whose walls scatter every phonon, it is 1.51 W/(m K), or 92% as much. That includes 0.64 W/(m K) of tunnelling, which was calculated again with the walls' scattering added to the modes' widths. Of the heat in those grains, tunnelling aside, half is carried below 61 cm⁻¹ and nine tenths below 345, and the lowest three branches carry 63%. With tunnelling, the conductivity within such a grain is 1.50 W/(m K) along a, 1.42 along b and 1.55 along c. Tunnelling isn't calculated again for the mean values without four-phonon scattering and with one isotope of each element, but is held at 0.64 W/(m K).", "By the fitted force constants, the lowest optical mode at Γ is 75 cm⁻¹, with 42% of its kinetic energy on W, 33% on Sr and 15% on O; and the lowest mode of the waves that double the cell, at q = (0, 0, 1/2), is 54 cm⁻¹, moving the atoms mostly along a, with 32% of its kinetic energy on W, 30% on Sr, 21% on Cd and 16% on O. A mode can be low because its atoms are heavy, so these shares needn't show which atom is held most loosely.", "At 600 K its phonons are strongly damped. Heat then also shifts their frequencies, which is left out, and can change the value by a third or more.", "A separate calculation of its harmonic spectrum, by frozen waves, found no imaginary mode at its own wavevectors."]}, "run_times": {"this_property": ["Drawing of randomly displaced supercells: 3 s on 4 vCPUs (AMD EPYC).", "r²SCAN single point, 74 runs: from 9 s (80 atoms, 3 k-points) to 29 s (100 atoms, 2×2×2 k-mesh) on 16 vCPUs (AMD EPYC), summing to 20 min.", "r²SCAN DFPT permittivity and Born charges with their ground state (20 atoms, 36 k-points, further k-points of its own for the field's response): 33 s on 4 vCPUs (Intel Xeon 6975P-C).", "phono3py and FourPhonon, phonon Boltzmann transport with three-phonon scattering and randomly sampled four-phonon processes, after a fit of force constants to given forces (20 atoms, 315 three-phonon q-points): 5.0 min on 16 vCPUs (Intel Xeon).", "Together these used 6.6 vCPU-hours."]}}